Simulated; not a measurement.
{"formula": "Ba2Sc2O5", "space_group": "Ima2", "property": "Pockels effect", "method": {"name": "r²SCAN perturbation theory for χ⁽²⁾, the Raman tensors, the Born charges and the vibrations at Γ, in a clamped cell at 0 K and at low optical frequency", "program": "The DFT code, with our own scripts for combining those by Veithen, Gonze and Ghosez's formula", "known_error": "In our tests on ten bulk crystals with gaps over 1.5 eV in r²SCAN, a main entry was typically 16% from the measured one and 0.6 to 1.3 times it, but three or four times off against films of AlN and GaN, and other entries were rougher."}, "notes": ["r is in Voigt's notation, with x, y and z along a, b and c. Symmetry gives the entries that aren't listed, and all change sign in the inverted crystal.", "Each largest value is over all polarisations of the light and directions of the field. The field's sense, which isn't given, is the one that makes r positive, and its parts' signs follow that.", "A field E changes the refractive index n by −n³rE/2.", "The remaining notes are on the crystal's structure and ground state.", "The gap in r²SCAN is typically 20 to 30% too narrow, by our tests."], "caution": "The crystal's structure or ground state is in some doubt; see the notes after the results.", "structure": {"cell": {"a": 16.311, "b": 6.064, "c": 5.935}, "sites": [["Ba", "8c", 0.109, 0.0136, 0], ["Sc", "4a", 0, 0, 0.497], ["Sc", "4b", 0.25, 0.5676, 0.0267], ["O", "4b", 0.25, 0.6573, 0.3466], ["O", "8c", 0.0076, 0.7469, 0.2489], ["O", "8c", 0.1372, 0.0493, 0.4856]], "relaxed_in": "r²SCAN", "starting_structure": "a calculated one from the Alexandria database"}, "values": {"largest_r_pm_per_V": 2.73, "largest_n3r_pm_per_V": 21.6, "largest_n3r_over_the_permittivity_along_the_field_pm_per_V": 1.05, "of_the_largest_r": {"light_polarised": "along c", "field": "along c", "electrons_part_pm_per_V": 0.77, "ions_part_pm_per_V": 1.96, "clamped_permittivity_along_the_field": 20.6, "vibrations_that_give_most": [{"frequency_cm-1": 119, "part_pm_per_V": 0.93, "kinetic_energy": "61% on Ba, 22% on O and 17% on Sc"}, {"frequency_cm-1": 93, "part_pm_per_V": 0.63, "kinetic_energy": "60% on Ba, 24% on O and 16% on Sc"}]}, "r_pm_per_V": {"r33": -2.73, "r13": 2.23, "r51": 1.87, "r42": 0.96, "r23": 0.82}, "electrons_parts_pm_per_V": {"r33": -0.77, "r13": 0.54, "r51": 0.55, "r42": 0.48, "r23": 0.48}, "ions_parts_pm_per_V": {"r33": -1.96, "r13": 1.69, "r51": 1.33, "r42": 0.48, "r23": 0.34}, "refractive_indices_for_light_polarised": {"along a": 2.002, "along b": 1.988, "along c": 1.993}}, "ground_state": {"method": "r²SCAN", "program": "dft", "energy_above_hull_meV_per_atom": 33, "magnetic_order": "none"}, "notes_on_the_results": {"notes": ["The electrons' response keeps r²SCAN's own gap, which is about 3.2 eV on its k-mesh, though a mesh can miss the band edges. The cell is clamped, as above its acoustic resonances, so the part that a piezoelectric strain adds is left out.", "The product n³r is largest for about the same light and field as r.", "The ratio of n³r to the clamped permittivity along the field is largest for about the same light and field as r.", "The remaining notes are on the crystal's structure and ground state.", "Another structure of this formula, one from the Materials Project in space group Pbam, lies 15 meV per atom below the crystal."]}, "run_times": {"this_property": ["r²SCAN DFPT Raman tensors and χ⁽²⁾ with their ground state (18 atoms, 9 k-points, 4×4×4 k-mesh for the density and further k-points of its own for the field's response): 87 s on 16 vCPUs (Intel Xeon).", "r²SCAN DFPT Γ-point phonons, permittivity and Born charges with their ground state (18 atoms, 32 k-points, further k-points of its own for the field's response): 61 s on 16 vCPUs (Intel Xeon).", "Together these used 39 vCPU-minutes."]}}